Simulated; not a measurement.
{"material": "amorphous C₅₂H₄₈ at 1.693 g/cm³", "family": "covalent amorphous films", "design": {"base": "C", "second": "H", "second_percent": 48, "third": null, "third_percent": 0, "fourth": null, "fourth_percent": 0, "packing": 74}, "nominal_atomic_percent": {"C": 52.0, "H": 48.0}, "method": "One cell of this glass, which learned potentials quenched from the melt and DFT then relaxed. One cell's values scatter about the glass's. Springs hindered gas molecules from forming while it was hot, and where there is Si they also hinder any O from bonding to C or H. The density is an input. So fast a quench leaves far more dangling bonds than a real film has, and the composition may really crystallise or unmix. VASP then calculated the cells in r²SCAN+rVV10 at one k-point, without spin. A learned potential proposes how the ions follow a strain or a field, and directions in which it slides are pinned. That can leave one cell's modulus a fifth too high. The moduli are Voigt's averages, an upper bound. Neighbours are counted within 0.4 Å of the sum of their covalent radii but not across four-membered rings, and their means are over the atoms other than hydrogen. The mean bond length averages each kind of bond's median, and leaves out bonds to hydrogen. The formation energy is from the elements' crystals and molecules, with no correction. The electrons' responses are plain r²SCAN's. The spectrum is of independent electrons on a finer mesh, with the empty bands raised by HSE06's shift. The index is at 633 nm, from ε∞ in a finite field, with that spectrum's dispersion.", "check_against_measurements": {"summary": "Against measurements on deposited films, at their measured densities, this method's mean error, and its root-mean-square error in a change, were: Young's modulus 15% high and 31% (9 cases, and 4 with no value); index 31% high and 76% (10 cases, and 7 with no value); dielectric constant κ 4% low and 23% (13 cases, and 1 with no value). Over amorphous materials of all sorts, they were 1% high and 2% for 50 bond lengths, and 1% high and 13% for 53 coordination numbers. The index did no better than predicting no change. No formation energy or thermal conductivity was compared.", "properties": {"Young's modulus": {"bar": "missed, with an error in a change of 31%, against a bar of 22% and 143% for predicting no change", "least_change_taken_as_resolved": "37%"}, "dielectric constant κ": {"bar": "missed, with an error in a change of 23%, against a bar of 15% and 40% for predicting no change", "least_change_taken_as_resolved": "27%"}, "mean bond length": {"bar": "missed, with an error in a change of 2.7% among films, against a bar of 2% and 22% for predicting no change", "least_change_taken_as_resolved": "4%"}, "mean coordination number": {"bar": "missed, with an error in a change of 13% (15% among films), against a bar of 10% and 69% for predicting no change", "least_change_taken_as_resolved": "17%"}}, "failed": {"refractive index": "an error in a change of 76%, against a bar of 3.5% and 18% for predicting no change"}}, "atoms_in_the_cell": {"C": 78, "H": 72}, "density_g_per_cm3": 1.693, "youngs_modulus_gpa": 133.563, "mean_coordination": 3.487, "mean_bond_length_angstrom": 1.506, "formation_energy_ev_per_atom": 0.101, "pressure_gpa": 2.487, "bulk_modulus_gpa": 86.589, "shear_modulus_gpa": 53.73, "hse06_gap_between_levels_at_gamma_ev": 0.19, "failures": ["It gave no response to a field. Its gap in r²SCAN is under 0.25 eV, which is too narrow for a finite field."], "structure_from_the_learned_potential": {"cubic_cell_side_angstrom": 9.967, "positions_angstrom": {"C": [[5.905, 0.781, 2.439], [7.453, 0.006, 9.676], [8.213, 3.058, 3.481], [8.529, 0.274, 8.645], [0.906, 8.609, 5.4], [7.986, 6.073, 0.137], [9.895, 5.838, 3.149], [9.772, 0.604, 9.5], [5.694, 3.45, 7.791], [8.728, 2.73, 8.702], [9.767, 3.727, 8.169], [4.307, 1.616, 0.616], [9.911, 4.472, 5.687], [0.148, 6.702, 6.848], [3.072, 9.928, 8.888], [2.309, 5.348, 2.867], [0.662, 8.467, 2.816], [9.432, 2.014, 9.86], [9.95, 4.959, 9.061], [1.967, 9.719, 7.854], [3.929, 4.938, 6.933], [8.864, 3.933, 1.165], [4.078, 4.418, 9.371], [1.541, 2.833, 6.659], [9.751, 9.51, 2.108], [8.352, 6.776, 8.75], [6.586, 4.137, 2.275], [0.511, 7.925, 4.24], [6.464, 5.784, 0.296], [1.571, 9.89, 5.411], [3.958, 2.954, 1.306], [4.42, 9.627, 8.192], [0.072, 5.945, 5.676], [6.081, 3.302, 6.472], [8.097, 1.586, 7.878], [8.919, 4.917, 0.232], [9.618, 2.687, 1.021], [2.074, 3.812, 3.013], [1.136, 3.585, 5.489], [2.044, 0.449, 6.656], [0.389, 9.617, 0.671], [2.931, 2.901, 2.17], [1.942, 3.233, 4.433], [1.026, 3.019, 7.871], [6.003, 3.728, 3.6], [0.167, 6.588, 4.408], [6.676, 6.824, 4.62], [4.652, 0.516, 1.609], [7.146, 3.05, 4.355], [7.11, 2.669, 5.752], [5.908, 4.597, 1.084], [5.477, 7.334, 5.306], [2.077, 8.387, 2.364], [7.423, 6.508, 7.577], [2.705, 1.947, 4.822], [1.077, 7.473, 1.695], [1.088, 5.999, 2.148], [0.714, 7.67, 9.005], [6.328, 7.476, 7.594], [4.57, 4.256, 8.097], [9.855, 6.434, 8.386], [1.125, 8.534, 7.909], [0.696, 8.123, 0.363], [7.918, 3.796, 2.277], [5.455, 7.84, 6.609], [7.483, 8.096, 4.348], [0.669, 8.006, 6.672], [2.829, 5.882, 7.256], [8.716, 0.836, 5.605], [4.707, 4.075, 0.67], [1.949, 0.734, 4.373], [5.788, 7.024, 0.907], [4.383, 7.664, 4.388], [4.332, 7.15, 0.543], [4.364, 8.832, 6.895], [2.614, 1.822, 6.356], [8.055, 1.717, 6.359], [3.161, 1.322, 9.589]], "H": [[6.828, 8.917, 4.079], [7.915, 3.326, 9.111], [3.118, 6.616, 8.002], [2.515, 9.174, 1.781], [5.682, 0.945, 3.494], [0.879, 5.381, 1.287], [0.08, 2.202, 1.883], [6.405, 6.361, 3.676], [3.552, 2.046, 6.87], [8.008, 6.652, 6.674], [8.317, 7.842, 8.916], [2.524, 6.407, 6.358], [9.188, 2.656, 3.716], [2.548, 1.889, 2.26], [5.589, 4.599, 4.116], [8.248, 6.79, 0.93], [7.039, 1.62, 8.122], [7.274, 6.095, 5.159], [4.328, 6.926, 3.592], [6.062, 5.681, 9.261], [3.903, 8.044, 0.965], [3.579, 4.218, 6.194], [2.432, 5.788, 3.856], [8.673, 9.405, 7.968], [3.82, 0.341, 2.286], [6.589, 9.904, 2.387], [4.942, 0.601, 7.996], [4.999, 9.106, 8.939], [7.707, 9.115, 0.325], [6.482, 9.83, 9.238], [4.214, 7.189, 9.43], [3.243, 5.487, 2.331], [7.392, 0.864, 0.38], [3.062, 4.793, 9.447], [7.088, 5.463, 7.523], [9.718, 0.497, 2.629], [5.916, 7.001, 1.99], [4.57, 8.633, 3.899], [5.152, 3.055, 3.48], [1.47, 2.526, 8.714], [1.093, 3.655, 2.56], [4.796, 9.566, 1.048], [3.264, 2.097, 8.837], [9.573, 4.177, 6.858], [6.449, 1.654, 2.089], [2.743, 7.91, 3.048], [1.967, 5.35, 7.631], [0.996, 4.857, 9.462], [8.614, 0.791, 4.531], [2.228, 1.537, 0.138], [8.033, 8.401, 5.233], [1.338, 0.156, 0.858], [6.179, 2.993, 8.635], [9.326, 0.098, 6.084], [8.968, 6.187, 2.688], [9.743, 4.794, 3.366], [6.233, 7.99, 8.531], [3.741, 6.319, 0.896], [4.325, 9.534, 6.059], [3.426, 8.287, 6.847], [1.705, 0.549, 3.347], [5.455, 3.871, 5.81], [5.214, 1.789, 0.034], [8.728, 9.139, 2.07], [0.631, 0.684, 8.793], [2.906, 9.156, 9.637], [4.72, 5.503, 6.431], [9.054, 4.125, 5.128], [3.729, 1.946, 4.435], [6.318, 7.914, 0.578], [8.183, 7.94, 3.537], [3.416, 7.755, 4.877]]}}, "structure_relaxed_by_dft": {"cubic_cell_side_angstrom": 9.967, "positions_angstrom": {"C": [[5.885, 0.799, 2.417], [7.439, 9.925, 9.693], [8.201, 3.037, 3.505], [8.516, 0.258, 8.675], [0.898, 8.615, 5.39], [8.004, 6.079, 0.154], [9.902, 5.819, 3.136], [9.754, 0.592, 9.546], [5.722, 3.489, 7.836], [8.707, 2.699, 8.764], [9.773, 3.652, 8.269], [4.303, 1.658, 0.566], [9.919, 4.461, 5.665], [0.126, 6.707, 6.843], [3.063, 9.941, 8.869], [2.332, 5.353, 2.877], [0.657, 8.454, 2.819], [9.418, 1.997, 9.911], [9.944, 4.94, 9.069], [1.959, 9.719, 7.837], [3.927, 4.935, 6.932], [8.869, 3.937, 1.204], [4.093, 4.504, 9.378], [1.588, 2.866, 6.658], [9.739, 9.503, 2.122], [8.34, 6.751, 8.744], [6.586, 4.175, 2.321], [0.516, 7.917, 4.231], [6.477, 5.83, 0.342], [1.554, 9.904, 5.391], [3.965, 2.983, 1.286], [4.424, 9.635, 8.184], [0.063, 5.946, 5.669], [6.087, 3.286, 6.514], [8.074, 1.565, 7.917], [8.918, 4.907, 0.243], [9.606, 2.684, 1.074], [2.092, 3.816, 3.007], [1.189, 3.612, 5.485], [2.035, 0.453, 6.635], [0.389, 9.622, 0.695], [2.941, 2.912, 2.152], [1.972, 3.232, 4.422], [0.979, 2.933, 7.842], [5.992, 3.729, 3.637], [0.17, 6.577, 4.4], [6.676, 6.801, 4.585], [4.655, 0.543, 1.545], [7.139, 3.049, 4.389], [7.107, 2.653, 5.786], [5.909, 4.641, 1.124], [5.481, 7.344, 5.278], [2.076, 8.386, 2.365], [7.373, 6.415, 7.607], [2.733, 1.948, 4.803], [1.076, 7.467, 1.702], [1.104, 5.993, 2.152], [0.707, 7.678, 9.008], [6.305, 7.427, 7.597], [4.573, 4.29, 8.115], [9.843, 6.43, 8.374], [1.097, 8.552, 7.903], [0.694, 8.121, 0.366], [7.916, 3.81, 2.315], [5.473, 7.841, 6.591], [7.509, 8.046, 4.268], [0.644, 8.014, 6.665], [2.842, 5.91, 7.229], [8.711, 0.801, 5.648], [4.715, 4.124, 0.693], [1.958, 0.741, 4.345], [5.832, 7.088, 0.946], [4.399, 7.744, 4.36], [4.364, 7.211, 0.622], [4.395, 8.869, 6.866], [2.641, 1.821, 6.344], [8.047, 1.69, 6.395], [3.139, 1.348, 9.559]], "H": [[6.858, 8.884, 4.019], [7.915, 3.32, 9.184], [3.157, 6.676, 7.936], [2.514, 9.173, 1.781], [5.629, 0.954, 3.469], [0.933, 5.371, 1.279], [0.053, 2.194, 1.943], [6.382, 6.324, 3.648], [3.596, 2.022, 6.842], [7.928, 6.438, 6.673], [8.284, 7.824, 8.872], [2.531, 6.398, 6.308], [9.162, 2.587, 3.717], [2.549, 1.899, 2.225], [5.539, 4.579, 4.16], [8.321, 6.797, 0.936], [7.011, 1.618, 8.158], [7.258, 6.057, 5.13], [4.416, 7.125, 3.463], [6.061, 5.73, 9.313], [3.936, 8.086, 1.089], [3.56, 4.188, 6.225], [2.455, 5.788, 3.872], [8.69, 9.396, 7.99], [3.806, 0.335, 2.198], [6.569, 9.918, 2.38], [4.968, 0.607, 8.029], [4.977, 9.075, 8.929], [7.727, 9.091, 0.363], [6.485, 9.724, 9.232], [4.207, 7.276, 9.512], [3.27, 5.504, 2.344], [7.319, 0.826, 0.378], [3.108, 4.964, 9.466], [6.98, 5.38, 7.671], [9.699, 0.489, 2.653], [6.0, 7.101, 2.028], [4.49, 8.797, 4.032], [5.167, 3.028, 3.48], [1.299, 2.199, 8.558], [1.099, 3.66, 2.571], [4.824, 9.613, 0.956], [3.205, 2.127, 8.798], [9.494, 4.154, 6.674], [6.445, 1.675, 2.086], [2.746, 7.904, 3.045], [1.973, 5.408, 7.643], [0.997, 4.864, 9.473], [8.625, 0.749, 4.571], [2.214, 1.543, 0.139], [8.089, 8.341, 5.142], [1.336, 0.172, 0.884], [6.226, 3.079, 8.696], [9.298, 0.045, 6.133], [8.971, 6.162, 2.674], [9.764, 4.773, 3.355], [6.181, 7.924, 8.545], [3.789, 6.362, 0.968], [4.407, 9.596, 6.045], [3.44, 8.358, 6.757], [1.732, 0.563, 3.311], [5.438, 3.826, 5.846], [5.203, 1.836, 9.933], [8.715, 9.13, 2.074], [0.606, 0.679, 8.826], [2.906, 9.176, 9.634], [4.716, 5.47, 6.39], [9.155, 4.143, 4.959], [3.762, 1.945, 4.418], [6.354, 7.965, 0.568], [8.169, 7.868, 3.426], [3.412, 7.685, 4.827]]}}, "run_times": ["melt and quenches on learned NEPs in LAMMPS, and an anneal on PET-MAD-S 1.6, 6 runs (150 atoms): 6,909 to 7,986 s each on 4 vCPUs (AMD EPYC).", "r²SCAN+rVV10 relaxation in VASP, 6 runs (150 atoms): 545 to 1,759 s each on 16 vCPUs (AMD EPYC).", "r²SCAN response to a field in VASP, 3 runs (150 atoms): 1,050 to 2,189 s each on 16 vCPUs (AMD EPYC).", "r²SCAN+rVV10 force constants in VASP, 3 runs (150 atoms): 445 to 727 s each on 16 vCPUs (AMD EPYC).", "r²SCAN+rVV10 elastic constants in VASP, 5 runs (150 atoms): 814 to 1,321 s each on 16 vCPUs (AMD EPYC).", "HSE06 levels in VASP, 4 runs (150 atoms): 79 to 1,279 s each on 16 vCPUs (AMD EPYC).", "r²SCAN optical spectrum in VASP, 4 runs (150 atoms): 282 to 587 s each on 16 vCPUs (AMD EPYC, Intel Xeon).", "r²SCAN response to a field in VASP, with no result: 61 s on 16 vCPUs (AMD EPYC).", "r²SCAN+rVV10 elastic constants in VASP, with no result: 1,764 s on 16 vCPUs (AMD EPYC)."]}